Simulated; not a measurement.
{"formula": "BaMnO2", "space_group": "Pnma", "property": "effective masses", "method": {"name": "r²SCAN+U without spin–orbit coupling or phonons, as the bare bands' conductivity masses, averaged over each edge's carriers at 300 K", "program": "The DFT code and BoltzTraP2 26.3.1"}, "notes": ["A carrier's mass is the harmonic mean over directions.", "The distance to the next band is the least at one k-point, among the states within 0.1 eV of the edge.", "The moments are held in their order, which a real crystal may have lost at 300 K. Another order, even of nearly the same energy, can halve or double a heavy mass.", "These masses can depend strongly on the U, and with the same U two codes differed by a quarter in one of our tests. Real carriers in such a crystal may hop as small polarons, which are left out.", "Coordinates of k are in the reciprocal axes of the conventional cell.", "The remaining notes are on the crystal's structure and ground state.", "A real form can lie above another if it is made at high pressure or temperature. DFT can also misrank two forms, as r²SCAN puts rutile above anatase, and hcp Co above bcc.", "In our tests on oxides of divalent Mn or Ni, the gap in r²SCAN with a U was mostly too narrow, by up to 1.8 eV.", "r²SCAN+U can choose the wrong magnetic order, or give one to a crystal that really has none."], "caution": "Some of these results are doubtful; see the notes after them.", "structure": {"cell": {"a": 10.316, "b": 9.456, "c": 11.258}, "sites": [["Ba", "4c", 0.0687, 0.25, 0.3776], ["Ba", "4c", 0.0823, 0.25, 0.866], ["Ba", "8d", 0.2304, 0.0185, 0.1221], ["Mn", "8d", 0.0819, 0.6066, 0.8664], ["Mn", "8d", 0.1061, 0.6114, 0.3645], ["O", "4a", 0, 0, 0], ["O", "4c", 0.0587, 0.25, 0.1451], ["O", "4c", 0.3219, 0.25, 0.7342], ["O", "4c", 0.3513, 0.25, 0.9968], ["O", "8d", 0.0341, 0.0129, 0.7189], ["O", "8d", 0.2387, 0.044, 0.3862]], "relaxed_in": "r²SCAN+U (U = 1.7 eV on Mn)", "starting_structure": "a calculated one from the Materials Project"}, "values": {"electron_mass_mₑ": 0.75, "electron_masses_by_direction_mₑ": {"along b": 0.72, "along a": 0.73, "along c": 0.79}, "electron_density_of_states_mass_mₑ": 0.73, "effective_density_of_conduction_states_at_300_K_per_cm3": 1.6e+19, "conduction_bottom_at": "Γ", "distance_to_the_next_conduction_band_of_its_spin_eV": 0.49, "hole_mass_mₑ": 21, "hole_masses_by_direction_mₑ": {"along b": 11, "along c": 35, "along a": 44}, "hole_density_of_states_mass_mₑ": 19, "effective_density_of_valence_states_at_300_K_per_cm3": 2e+21, "valence_top_at": "zone-boundary point k = (0, 0.5, 0.5)", "distance_to_the_next_valence_band_of_its_spin_eV": 0.0}, "ground_state": {"method": "r²SCAN+U", "program": "dft", "energy_above_hull_meV_per_atom": 8, "magnetic_order": "antiferromagnetic"}, "notes_on_the_results": {"notes": ["Two bands of one spin meet at the valence top, to within 5 meV.", "HSE06 puts the valence top at Γ, so the holes' masses may differ from these.", "A check of the slopes at some points suggests that the interpolation makes the holes about 9% too heavy.", "The remaining notes are on the crystal's structure and ground state.", "The crystal lies 8 meV per atom above another structure of this formula, one built by analogy with a form of BaCoO₂, in space group P3_121."], "on_the_method": {"known_error": "We have no test on magnets or on bands as narrow as its holes', whose masses depend strongly on the functional and the U, and whose real carriers often hop as small polarons."}}, "run_times": {"this_property": ["r²SCAN+U single point with band energies, 9 runs (64 atoms, 36 k-points, spin-polarised): from 1.8 min (bands at 14 k-points) to 29 min (bands at 160 k-points) on 16 vCPUs, summing to 2.1 h.", "BoltzTraP2, band interpolation and Boltzmann transport (64 atoms, 20 bands, 294 irreducible k-points): 6 s on 4 vCPUs (AMD EPYC).", "Together these used 34 vCPU-hours."]}}